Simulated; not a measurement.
{"formula": "W3Ni3C", "space_group": "Fd-3m", "property": "orbital make-up of the electronic states", "method": {"name": "r²SCAN, with Löwdin's projections of the states", "program": "our DFT code", "known_error": "In our tests on 61 crystals, our DFT code and VASP agreed within 0.05 eV on a centre and 1 point on a share nine times in ten, but another choice of orbitals often changes a share by 10 to 60% of itself, and typically moves a centre by 0.1 eV, or by 0.3 for an early metal's d and 0.7 for a metal's p."}, "notes": ["Our DFT code projects the states on free atoms' orbitals, made orthogonal by Löwdin's method, and our own script averages over energy, so counts and shares are approximate.", "A shell's centre is the mean energy of the middle 80% of its filled states, over all its element's atoms, and its marks are the means around their 10% and 90% points. Its count includes its share of the bonds, so a formally empty shell has one too.", "Energies are from the Fermi level, and states are counted down to −12 eV, or −17 for W 5d and C 2p. A shell may have gaps between its marks, so its centre is a mean and needn't be a level. Weight in a distant band can pull a mark far out, and the centre too.", "Densities of states are of both spins, and are converged to about 5%, except beside narrow peaks and in dips. Those at the Fermi level are averaged over about 0.1 eV, so beside a steep edge they take in its tail.", "The rest of the states lies in shells that aren't named, such as most elements' outer s, or in no orbital, as between the atoms. Most metals' empty p shells aren't projected on, so their neighbours' counts and shares take in part of that weight.", "These states are calculated without spin–orbit coupling, which would split W 5d."], "structure": {"origin_choice": 2, "cell": {"a": 11.009}, "sites": [["W", "48f", 0.4156, 0.125, 0.125], ["Ni", "16c", 0, 0, 0], ["Ni", "32e", 0.2094, 0.2094, 0.2094], ["C", "16d", 0.5, 0.5, 0.5]], "relaxed_in": "r²SCAN", "starting_structure": "a calculated one from the Open Quantum Materials Database"}, "values": {"filled_shells": {"W 5d": {"electrons_per_atom": 4.9, "centre_eV": -3.36, "lower_mark_eV": -6.7, "upper_mark_eV": -0.6}, "Ni 3d": {"electrons_per_atom": 8.7, "centre_eV": -2.38, "lower_mark_eV": -4.2, "upper_mark_eV": -0.7}, "C 2p": {"electrons_per_atom": 3.4, "centre_eV": -5.23, "lower_mark_eV": -7.4, "upper_mark_eV": -1.8}}, "states_at_the_fermi_level_per_eV_per_atom": 0.86, "mean_states_per_eV_per_atom_in_ranges_from_the_fermi_level": {"−1.5 to 0 eV": 1.15, "−0.3 to 0 eV": 1.1, "0 to 0.3 eV": 0.65, "0 to 1.5 eV": 0.61}, "shares_at_the_fermi_level_percent": {"Ni 3d": 48, "W 5d": 41, "C 2p": 3, "the rest": 8}, "states_at_the_fermi_level_per_eV_per_atom_of_its_element": {"W 5d": 0.82, "Ni 3d": 0.96, "C 2p": 0.19}}, "ground_state": {"method": "r²SCAN", "program": "our DFT code", "energy_above_hull_meV_per_atom": 75, "magnetic_order": "none"}, "notes_on_the_results": {"notes": ["Within 1.5 eV of the Fermi level the density of states, per eV and atom and averaged over about 0.1 eV, is highest (1.53) at −1.35 eV. Within 1.5 eV of the Fermi level it is lowest (0.34) at +0.55 eV."]}, "run_times": {"this_property": ["Our DFT code, r²SCAN single point with density of states (28 atoms, 6×6×6 k-mesh, 11×11×11 k-mesh for the density of states): 45 s on 16 vCPUs (AMD EPYC)."]}}